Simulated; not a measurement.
{"formula": "MnFe2Ru", "space_group": "F-43m", "property": "relaxed structure and formation energy", "method": {"name": "r²SCAN", "program": "dft", "known_error": "On magnetic metals in our tests, it missed measured formation enthalpies by 0.08 eV per atom and volumes by 2% on average. Its competing phases and elements may have used any of our builds. Put on one zero, their energies agreed within 0.13 meV per atom in nine of ten, but about one magnetic run in fifty ended in another state."}, "notes": ["A learned potential took the relaxation's first steps, and DFT finished it. No distortion of lower symmetry was looked for, except any that an order of spins or orbitals brings, so the crystal may be unstable against one.", "The hull is built from a list of measured and predicted phases of these elements, in the same method. Most of those were relaxed by a learned potential and then loosely by DFT, which in a few left the potential's cell as it was.", "In our tests the cohesive energies of 22 transition metals missed by 0.4 eV per atom on average, and a compound carries its elements' errors in proportion.", "The states at the Fermi level are averaged over about 0.1 eV.", "A label such as Fe1 counts that element's sites, in the structure's order.", "The formation energy is relative to antiferromagnetic δ-Mn (lower in r²SCAN than its usual form), ferromagnetic bcc Fe and hcp Ru.", "Our list of phases has no other structure of this formula, so none was compared.", "r²SCAN puts the magnetic metals Cr, Fe and Co too low in energy beside many of their compounds, so one that has been made can seem unstable, most of all where that element is among its competing phases. In our tests, the formation energies of CoSb, Co₂P, Zr₂Co, HfCo₂, FeGe, FeSi and Cr₃Si lay about 0.1 to 0.2 eV per atom above measured ones, but those of Pt's alloys with Cr or Fe (CrPt₃, FePt, FePt₃ and Fe₃Pt) lay about as far below.", "r²SCAN can give a metal moments that are too large, or that the real one lacks, and can choose the wrong order."], "caution": "Some of these results are doubtful; see the notes after them.", "structure": {"cell": {"a": 5.903}, "sites": [["Mn", "4a", 0, 0, 0], ["Fe", "4b", 0.5, 0.5, 0.5], ["Fe", "4c", 0.25, 0.25, 0.25], ["Ru", "4d", 0.75, 0.75, 0.75]], "relaxed_in": "r²SCAN", "before_relaxation": {"source": "a calculated one from the Alexandria database", "space_group": "I-4m2", "cell": {"a": 3.596, "c": 7.346}, "sites": [["Mn", "2a", 0, 0, 0], ["Fe", "2b", 0, 0, 0.5], ["Fe", "2c", 0, 0.5, 0.25], ["Ru", "2d", 0, 0.5, 0.75]]}}, "values": {"formation_energy_eV_per_atom": 0.059, "energy_above_hull_meV_per_atom": 120, "cohesive_energy_eV_per_atom": 4.65, "band_gap_eV": 0.0, "states_at_fermi_level_per_eV_per_atom": 0.71, "unenhanced_sommerfeld_coefficient_mJ_per_K2_per_mol_of_atoms": 1.68, "density_g_per_cm3": 8.65, "volume_Å3_per_atom": 12.85, "magnetic_order": "antiferromagnetic", "kind_of_order_is_decided_in_this_method": true, "net_moment_μB_per_formula_unit": 0.0, "dimensions_of_bonding": 3, "is_polar": false, "nearest_neighbours_Å": {"Fe–Fe": 2.56, "Mn–Fe": 2.56, "Mn–Ru": 2.56}, "neighbours": {"Mn": "10 Fe (4 at 2.56 and 6 at 2.95 Å) and 4 Ru at 2.56 Å", "Fe1": "4 Fe at 2.56 Å, 4 Ru at 2.56 Å and 6 Mn at 2.95 Å", "Fe2": "4 Fe at 2.56 Å, 4 Mn at 2.56 Å and 6 Ru at 2.95 Å", "Ru": "4 Mn at 2.56 Å and 10 Fe (4 at 2.56 and 6 at 2.95 Å)"}, "lowest_mixture_of_other_formulas": [{"formula": "MnRu", "space_group": "Pm-3m", "share_of_atoms": 0.5, "formation_energy_eV_per_atom": -0.122, "structure_is_by_analogy": true}, {"formula": "Fe", "share_of_atoms": 0.5}], "energy_above_that_mixture_meV_per_atom": 120}, "notes_on_the_results": {"notes": ["The crystal's relaxation moved far from the starting structure.", "The crystal's relaxation began in space group I-4m2 with 4 atoms in the primitive cell, and ended within 0.03 Å of the higher symmetry of space group F-43m.", "In its magnetic order, a distortion strains the crystal by up to 1.5% and shifts atoms by up to 0.03 Å, which is averaged out in the structure that is given."]}, "run_times": {"relaxation_and_ground_state": ["The learned potential PET-OMat, first guess at the structure, which DFT may not use (4 atoms): 10 s on 4 vCPUs (AMD EPYC).", "r²SCAN single point, 20 runs: from 9 s (4 atoms, 10×10×10 k-mesh, light settings) to 30 s (8 atoms, 500 k-points, spin-polarised, light settings) on 4 vCPUs (Intel Xeon), summing to 4.2 min.", "r²SCAN single point, 6 runs (8 atoms, 500 k-points, spin-polarised, light settings): 10 to 24 s each on 16 vCPUs, summing to 97 s.", "r²SCAN relaxation, 3 runs (4 atoms, spin-polarised): from 17 s (9×9×9 k-mesh, 5 steps) to 67 s (864 k-points, 13 steps) on 4 vCPUs (Intel Xeon), summing to 2.0 min.", "r²SCAN relaxation, 6 runs (spin-polarised): from 11 s (8 atoms, 360 k-points, 4 steps) to 37 s (8 atoms, 405 k-points, 8 steps) on 16 vCPUs, summing to 2.3 min.", "r²SCAN single point with band energies (8 atoms, 864 k-points, bands at 554 k-points, spin-polarised): 50 s on 16 vCPUs (Intel Xeon).", "Together these used 1.7 vCPU-hours."]}}